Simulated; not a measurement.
{"formula": "ScTiCu4ZnAl", "space_group": "P4/mmm", "property": "optical response and colour of a metal", "method": {"name": "r²SCAN", "program": "dft", "known_error": "In our tests on 21 metals, its reflectance near 633 nm missed the measured one by 4 percentage points in the median, but by 19 to 28 in copper, TiN and AuAl₂, and in an earlier test by 38 in VN."}, "notes": ["The spectrum is that of independent particles, without local fields or spin–orbit coupling. The free electrons' damping isn't calculated, but taken as 0.1 eV. The transitions between bands are smeared by 0.1 eV, and their lifetimes, which would smooth peaks and dips, are left out.", "A reflectance is a flat surface's at normal incidence, and the colour is that of its mirror reflection in daylight. They and ε are means over polarisations. The film is free-standing and has that mean ε, and the sunlight is AM1.5G. The sphere is far smaller than the wavelength, and a value for a range is a mean over photon energy.", "r²SCAN puts the filled d bands of Cu too high, so any transitions from them begin too low, in a true metal by some tenths of an eV.", "The lowest plasmon is taken as the first energy at which ε₁ rises through zero with an ε₂ under 2, or under 5 if that zero is sharp. The strongest peak of energy loss can lie far higher. Over 8 eV ε₁ often grazes zero, so the plasmon can be many eV wide, and another zero could have counted. Its energy hasn't been tested against measurement."], "structure": {"cell": {"a": 4.251, "c": 6.124}, "sites": [["Sc", "1a", 0, 0, 0], ["Ti", "1d", 0.5, 0.5, 0.5], ["Cu", "4i", 0, 0.5, 0.2652], ["Zn", "1c", 0.5, 0.5, 0], ["Al", "1b", 0, 0, 0.5]], "relaxed_in": "r²SCAN", "starting_structure": "a calculated one from the Open Quantum Materials Database"}, "values": {"unscreened_plasma_energy_of_free_electrons_eV": 4.16, "polarisation_of_plasmon_and_onset": "none, as they are those of the mean ε", "lowest_plasmon_eV": 14.75, "interband_onset_eV": null, "reflectance_percent": {"450 nm": 38, "550 nm": 40, "633 nm": 48, "650 nm": 50}, "permittivity_at_633_nm": {"ε1": -1.6, "ε2": 12}, "interband_ε2": {"0.5 eV": 41, "0.75 eV": 32, "1 eV": 36, "1.25 eV": 32, "1.5 eV": 19, "2 eV": 11, "3 eV": 11, "5 eV": 14}, "plasmonic_quality_−ε1/ε2_at_633_nm": 0.14, "colour_CIELAB": {"L*": 71, "a*": 4, "b*": 3, "C*": 6}, "sunlight_absorbed_by_an_opaque_piece_percent": 46, "daylight_through_a_10_nm_film_percent": 39, "width_of_hyperbolic_range_eV": 0.0, "absorption_of_a_small_sphere_in_water_um2_per_um3": {"400 to 700 nm": 18, "700 to 1350 nm": 6.2}, "mean_interband_ε2_from_800_to_2500_nm": 33}, "ground_state": {"method": "r²SCAN", "program": "dft", "energy_above_hull_meV_per_atom": 2, "magnetic_order": "none"}, "notes_on_the_results": {"notes": ["The free electrons' plasma energy is 4.16 eV (4.1 across c and 4.3 along c). The mean ε₁ first rises through zero at 0.85 eV, but with an ε₂ of 36 that is too damped to count as a plasmon. The lowest zero that is sharp, or has little loss, is the plasmon at 14.75 eV.", "Up to 8 eV, the mean ε₂ of the transitions between bands has local peaks of 45 at 0.6 eV and 14 at 5.0 eV. It is already over 1 at 0.3 eV, the lowest energy that is looked at, so no onset is given. A clear window, in which it stays under 1 just above the plasmon, is looked for only where the plasmon lies under 5 eV.", "At 633 nm, depending on the polarisation, it reflects 49% across c and 45% along c, a contrast of 4 points.", "The absorption of a small sphere of it in water has no strong, clear peak between 0.5 and 5 eV, but rises to 37 μm² per μm³ by 5 eV. The sphere's plasmon needs ε₁ near −3.5 and a small ε₂.", "From 4.29 eV to 4.89 eV, ε₁ is negative for one polarisation and positive for another, and that is the widest of several such stretches. But to count as hyperbolic it has to be larger in size than ε₂ in both, and no such range is 0.05 eV wide. Within that stretch it comes nearest at 4.68 eV, where ε is 1.5 + 14i across c and −1.3 + 12i along c."]}, "run_times": {"this_property": ["r²SCAN single point with independent-particle optics (8 atoms, 490 k-points, 45 empty bands, k·p interpolation between the k-points): 20 min on 4 vCPUs (AMD EPYC)."]}}